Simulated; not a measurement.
{"formula": "YTi2Ga4", "space_group": "I4/mmm", "property": "a calculation that gave no result", "of": {"calculation": "magnetocrystalline anisotropy", "settings": {"functional": "r2SCAN", "self-consistent": false}}, "method": {"name": "magnetocrystalline anisotropy, for the crystal as relaxed in r²SCAN", "program": "dft"}, "notes": ["The remaining notes are on the crystal's structure and ground state.", "r²SCAN can give a metal moments that are too large, or that the real one lacks, and can choose the wrong order."], "structure": {"cell": {"a": 6.688, "c": 5.53}, "sites": [["Y", "2a", 0, 0, 0], ["Ti", "4d", 0, 0.5, 0.25], ["Ga", "8h", 0.3055, 0.3055, 0]], "relaxed_in": "r²SCAN", "starting_structure": "a measured one from the Crystallography Open Database"}, "ground_state": {"method": "r²SCAN", "program": "dft", "energy_above_hull_meV_per_atom": 24, "magnetic_order": "antiferromagnetic"}, "notes_on_the_results": {"notes": ["The anisotropy is not settled, since the spins' response to spin–orbit coupling could not be solved."]}, "run_times": {"this_calculation": ["r²SCAN single point with force-theorem magnetic anisotropy, stopped by an error (14 atoms, 224 k-points, spin-polarised): 80 s on 16 vCPUs (Intel Xeon)."]}}